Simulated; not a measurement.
{"formula": "Zr2TiNiPd3As4", "space_group": "Pm", "property": "plasma frequency and Fermi velocity", "method": {"name": "r²SCAN", "program": "The DFT code and BoltzTraP2 26.3.1", "known_error": "In our tests on 28 metals, its plasma frequencies missed the measured ones by 13% in the median and were mostly too high, most of all in the magnets Fe and FeSn, at 1.7 and 2.6 times the measured."}, "notes": ["BoltzTraP2 interpolated the bands from 774 irreducible k-points. The sums over the Fermi surface are at 300 K, without spin–orbit coupling. The plasma frequency is Drude's, unscreened. All electrons are taken to have one mean free path λ, which isn't calculated. Correlations that make electrons heavier are left out."], "caution": "Some of these results are doubtful; see the notes after them.", "values": {"plasma_frequency_eV": 1.15, "rms_fermi_velocity_1e5_m_per_s": 2.56, "resistivity_times_mean_free_path_1e-16_ohm_m2": 103, "lowest_plasma_frequency_eV": 1.0, "highest_plasma_frequency_eV": 1.31, "resistivity_times_mean_free_path_along_best_axis_1e-16_ohm_m2": 81.7, "resistivity_times_mean_free_path_along_worst_axis_1e-16_ohm_m2": 137}, "structure": {"cell": {"a": 6.496, "b": 3.85, "c": 7.605, "beta": 91.24}, "sites": [["Zr", "1a", 0, 0, 0], ["Zr", "1b", 0.4393, 0.5, 0.5029], ["Ti", "1a", 0.5093, 0, 0.8744], ["Ni", "1b", 0.8187, 0.5, 0.7465], ["Pd", "1a", 0.1127, 0, 0.6246], ["Pd", "1a", 0.6108, 0, 0.2555], ["Pd", "1b", 0.3299, 0.5, 0.129], ["As", "1a", 0.1926, 0, 0.3103], ["As", "1a", 0.7236, 0, 0.584], ["As", "1b", 0.222, 0.5, 0.8132], ["As", "1b", 0.7184, 0.5, 0.0488]], "relaxed_in": "r²SCAN", "starting_structure": "a calculated one from the Open Quantum Materials Database"}, "ground_state": {"method": "r²SCAN", "program": "dft", "energy_above_hull_meV_per_atom": 28, "magnetic_order": "none"}, "notes_on_the_results": {"notes": ["The plasma frequency is 1.31 eV at 20° from [101], 1.13 along b and 1.00 at 11° from [10−1], with a root mean square of 1.15. On their own k-mesh, these sums have 0.13 states per eV and atom at the Fermi level.", "The resistivity times λ is 81.7 × 10⁻¹⁶ Ω m² at 20° from [101], 103 along b and 137 at 11° from [10−1], with a harmonic mean of 103.", "In this method it has few carriers, whose number rests on a slight overlap of the bands, so these figures are only rough."]}, "run_times": {"this_property": ["r²SCAN single point with band energies, 5 runs (11 atoms, 240 k-points): from 16 s (bands at 109 k-points) to 44 s (bands at 320 k-points) on 16 vCPUs (AMD EPYC), summing to 2.7 min.", "BoltzTraP2, band interpolation and Boltzmann transport, 3 runs (11 atoms, 4 bands): from 3 s (109 irreducible k-points) to 4 s (774 irreducible k-points) on 4 vCPUs (Intel Xeon), summing to 10 s.", "Together these used 44 vCPU-minutes."]}}